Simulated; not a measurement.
{"defect": "a vacancy of O", "passivant": "F", "place": "3.3 Å into the β-Ga₂O₃ from interface 1, β-Ga₂O₃(-201) under amorphous Al₂O₃", "stack": "amorphous Al₂O₃ on β-Ga₂O₃(-201)", "series": ["the passivants of one O vacancy (at O103, a vacancy of O) in a stack of amorphous Al₂O₃ on β-Ga₂O₃(-201), by the passivant", "F at the O vacancy of β-Ga₂O₃ in a stack of amorphous Al₂O₃ on β-Ga₂O₃(-201), by its depth at interface 1, β-Ga₂O₃(-201) under amorphous Al₂O₃"], "model": "The clean cell has 270 atoms and is 10.6 × 10.6 Å in the plane. It repeats 14 Å of β-Ga₂O₃ and 11 Å of amorphous Al₂O₃, with no vacuum. The periodic stack has 14 Å of β-Ga₂O₃(-201), at its own lattice, and 11 Å of amorphous Al₂O₃, with two abrupt interfaces and no hydrogen. The glass was melted and quenched between the crystal's faces, with springs to keep the crystal whole, on the learned potential NEP89, and then annealed on the learned potential PET-MAD, while a restraint kept the layers from polarising along the normal. This one was chosen from 8 that r²SCAN relaxed, by their energies, gaps, built-in fields and odd coordinations. r²SCAN aged it by keeping whichever of 350 local disturbances lowered it, and relaxed its atoms and its period. It keeps a mean in-plane tension of 4 GPa, the interfaces' own included. It is one model of many possible local structures. The Al₂O₃ has partly ordered, following the crystal, with its O in five planes, so it is no true glass, though its band edges are taken as the glass's.", "method": "Plane-wave PAW DFT in our DFT code, with waves that fade out about a cutoff of 510 eV and end at 561, the one k-point (¼, ¼, ¼) and 0.01 eV of Gaussian smearing. The meta-GGA r²SCAN and the screened hybrid HSE06 each relaxed all the atoms, at a fixed lattice. The learned potential PET-MAD, which knows no charge, relaxed 46 starts of the bare defect and 46 with the passivant, and proposed their forms. Rough neutral single points, and then the relaxed states' orbitals, suggested which charges could be stable with the Fermi level between about 0.0 and 4.4 eV on HSE06's scale below. No charge past ±4 was tried, nor past ±2 in a cell that differs from the clean one only by an O atom or an added H. r²SCAN relaxed the likeliest forms, and any that were built by rule, with the charge +2, +1, 0 or −1 when bare and +1 or 0 with the passivant. In each charge that the bare defect or the passivated one held, it also relaxed any new form among the lowest two that another learned potential found from those forms and 32 or more distortions. For the bare and the passivated defect that search had two rounds, whose starts and forms are counted together, repeats included. The second had more and other distortions, and handed up to twice as many forms to r²SCAN. HSE06 relaxed the lowest of them, and further starts. Each charge's lowest state was then solved again with a free spin and a search for lower electronic states. A charge counts only if it stays at the defect, and its periodic images are removed by this study's own solution of Komsa and Pasquarello's model for layered dielectrics. The single points are only of the charges that HSE06 holds. So small a cell can't show a shallow level. A layer's band edges are calculated apart, in the same functional on a k-mesh, and lined up by the potential at its inner atoms. They are the bulk material's, and lack a thin layer's confinement, though a monolayer's are those of the lone sheet. A crystal's have r²SCAN's shift from spin–orbit coupling, which nothing else has, and a glass's lie in the tails of its bands. No energy has vibrations or temperature.", "known_errors": "Against 10 measured activation energies of H₂'s reaction with dangling bonds and of the H's loss, with zero-point terms, HSE06 was 0.35 eV off on average (16% of their size). That missed our marks, but beat predicting no change between like cases. The others' mean misses were: HISS 0.36 eV (17%), r²SCAN 0.39 eV (18%). At the Si and Ge of a channel, its barriers counted from H₂ in the gas were on average 0.33 eV too low (21%), and its energies to free an H atom 0.48 eV too high (18%). Some of the measured barriers count from H₂ dissolved in the oxide, which could move that first error by 0.1 eV (6%) either way. Those are all in Si, SiGe, SiC or SiO₂, and no other material's, passivant's or step's energy was checked. r²SCAN's anharmonic X–H stretches were on average 2.6% from 12 measured ones, some of them on free surfaces. That failed our check, as it did no better between like cases than predicting no change. Against 10 measured levels of dangling bonds at Si and SiC under SiO₂, HSE06 was 0.58 eV off on average (28% of the gap). That failed our check, as it did no better between like cases than predicting no change. On Si its +1/0 levels were on average 0.31 eV too low (28%), and its 0/−1 levels 0.13 eV too high (12%). On SiC those of a C adatom over a second-layer C, which may not be the measured centre, were 2.01 eV too high (62%). Against 46 measured levels of main-group defects in bulk crystals, placed in the middle of such stacks' channels, HSE06 gave a value for 43, and was 0.13 eV off on average (7% of the gap). That missed our marks, but beat predicting no change between like cases. Against 24 measured levels of transition metals placed likewise, HSE06 was 0.18 eV off on average (13% of the gap). That passed our check. Against 9 measured levels in insulators, which are less surely assigned, HSE06 gave a value for 7, and was 0.54 eV off on average (8% of the insulator's calculated gap), mostly too low. That missed our marks, but beat predicting no change between like cases. Against 36 measured valence offsets at insulators, HSE06 was 0.73 eV off on average (36% of their size), mostly too low. That missed our marks, but beat predicting no change between like cases. HSE06's isotropic hyperfine couplings were a median of 22% from 9 measured ones. That missed our marks, but beat predicting no change between like cases. This stack's HSE06 barrier for holes from β-Ga₂O₃ into amorphous Al₂O₃, as a mean over its interfaces, is 0.77 eV (14% of the latter layer's calculated gap) under the median of 3 laboratories' measurements, which span 0.8 eV. A 4×4 k-mesh moved r²SCAN's formation energies of seven defects by up to 0.03 eV (about 1%) in a stack on Si that is 12 Å wide, and a Si vacancy's by 0.18 eV (about 5%) in one of 11 Å. The search for forms had one round unless the method says two, and it can miss a lower one, above all in a glass. After one round, a harder search put some charge over 0.1 eV lower in r²SCAN in 18 of 70 random defects, by 0.55 eV on average (19% of those formation energies) and up to 1.3. After two, a third round did so in 8 of 50 others, by 0.47 eV on average (23% of those formation energies) and up to 1.0. A state with fewer than two unpaired electrons had our DFT code's light search for lower electronic states, and its standard one lowered none of 180 such states. In 139 defects, VASP's r²SCAN levels on the same structures differed by 0.02 eV on average (0.8% of the first layer's HSE06 gap). In 73 cases drawn at random, a wider search from another seed found a passivated form over 0.1 eV lower in r²SCAN for 21, by up to 3.44 eV (74% of its binding energy). In 69 cases, VASP's r²SCAN binding energy on the same structures differed by 0.03 eV on average (0.5%).", "notes": ["The lone interstitial: In HSE06's charge −1 it brings the new bonds Ga37–F271 and Ga38–F271. Charge +1 is lower in part of the gap, with holes in a new bond between two of the stack's anions beside the F.", "In HSE06 the valence band of amorphous Al₂O₃ reaches into the gap of β-Ga₂O₃, to 0.69 eV, so a level or a Fermi level under that lies in that band.", "With the passivant: Other charges were tried only in r²SCAN, which gave none that HSE06 took up. This cell can't show a shallow level."], "conventions": "Edges, levels and orbitals count from each functional's own valence edge of β-Ga₂O₃, where that layer comes nearest to the bare defect, though a lone interstitial inside that layer counts from the edge at its own place. A built-in field makes that edge vary with depth, which moves any energy that changes the charge. A binding energy is what it takes to remove the passivant, and a reaction energy is negative where passivation gives energy off. An energy at an edge or at mid-gap has the Fermi level there in β-Ga₂O₃, and each defect in its lowest held charge. Atoms keep their numbers in the clean stack, added ones follow those, and z runs across the layers. Each near atom is at its periodic image nearest the defect, so a bond may cross the cell's edge. An IAO charge is an atom's charge in our DFT code's intrinsic atomic orbitals.", "band_edges_eV": {"HSE06": {"β-Ga₂O₃": {"valence": 0.0, "conduction": 4.19}, "amorphous Al₂O₃": {"valence": 0.69, "conduction": 6.13}}, "HISS": {"β-Ga₂O₃": {"valence": 0.0, "conduction": 5.35}, "amorphous Al₂O₃": {"valence": 0.75, "conduction": 7.26}}, "TASK": {"β-Ga₂O₃": {"valence": 0.0, "conduction": 4.22}, "amorphous Al₂O₃": {"valence": 0.74, "conduction": 6.86}}, "r²SCAN": {"β-Ga₂O₃": {"valence": 0.0, "conduction": 3.02}, "amorphous Al₂O₃": {"valence": 0.68, "conduction": 5.05}}, "G₀W₀ from HSE06, in the bulk crystal, on HSE06's scale, with no like correction to the defect's levels": {"known_error": "G₀W₀'s edges aren't shown to be better than the hybrids'. It has no vertex terms or vibrations, its gap of Si is 1.41 eV, or 26% over the 1.12 measured at room temperature, and a start from r²SCAN made seven crystals' gaps 6 to 15% narrower.", "β-Ga₂O₃": {"valence": -1.09, "conduction": 4.38}}}, "binding_energy_eV": {"against a free F atom": {"with both in charge +1": {"HSE06": 6.27, "HISS": 6.52, "r²SCAN": 6.53}, "at the valence edge": {"HSE06": 3.01, "HISS": 2.61, "r²SCAN": 4.25}, "at mid-gap": {"HSE06": 5.11, "HISS": 5.28, "r²SCAN": 5.76}, "at the conduction edge": {"HSE06": 4.94, "HISS": 4.77, "r²SCAN": 5.49}}, "against interstitial F, as found at one place 4.5 Å into the β-Ga₂O₃": {"at the valence edge, with that as the fluoride ion": {"HSE06": 4.69, "r²SCAN": 4.71}, "at mid-gap, with that as the fluoride ion": {"HSE06": 4.69, "r²SCAN": 4.71}, "at the conduction edge, with that as the fluoride ion": {"HSE06": 2.42, "r²SCAN": 2.92}, "at the valence edge, with that in its lowest charge, which in HSE06 is +1": {"HSE06": 0.98, "r²SCAN": 2.93}}}, "reaction_energy_at_mid-gap_eV": {"exchanging atoms with F₂ molecules": {"HSE06": -4.33, "HISS": -4.64, "r²SCAN": -4.91}, "from HF, giving off 1/2 H₂": {"HSE06": -1.43, "HISS": -1.6, "r²SCAN": -2.09}}, "effect on the gap of β-Ga₂O₃": {"bare, it has a deep level in the gap; with the passivant, it has the charge +1 across the gap, as a fixed charge or an ionised donor": ["HSE06", "HISS", "r²SCAN"]}, "lowest_held_charges_as_the_Fermi_level_rises_through_that_gap": {"bare": {"HSE06": ["+2", "0"], "HISS": ["+2", "0"], "TASK": ["+2", "0"], "r²SCAN": ["+2", "0"]}, "passivated": {"HSE06": ["+1"], "HISS": ["+1"], "r²SCAN": ["+1"]}}, "charge_transition_levels_eV": {"bare": {"+2/+1, which are never the lowest together in HSE06": {"HSE06": 3.26, "HISS": 3.91, "TASK": 2.49, "r²SCAN": 2.27}, "+2/0": {"HSE06": 3.06, "HISS": 3.76, "TASK": 2.32, "r²SCAN": 2.13}, "+1/0, which are never the lowest together in HSE06": {"HSE06": 2.86, "HISS": 3.6, "TASK": 2.14, "r²SCAN": 1.99}}, "passivated": "No deep level was found."}, "agreement_of_the_functionals": {"spread_of_the_binding_energy_at_mid-gap": "0.65 eV, or 13% of HSE06's binding energy", "all_give_the_reaction_with_the_elements_one_sign": true, "all_give_one_effect_on_the_gap": true}, "bare_at_mid-gap_in_HSE06": [{"charge": "+2", "net_spin_moment_mu_B": 0, "atoms": [{"atom": "Ga41", "bonds_angstrom": {"O99": 1.799, "O63": 1.799, "O96": 1.801}, "bond_angles_degrees": [114.1, 114.6, 114.8], "iao_charge": 1.16, "iao_charge_in_the_clean_stack": 1.14}, {"atom": "Ga47", "bonds_angstrom": {"O145": 1.865, "O129": 1.885, "O112": 1.935, "O105": 1.955, "O121": 2.062}, "iao_charge": 1.14, "iao_charge_in_the_clean_stack": 1.12}, {"atom": "Ga46", "bonds_angstrom": {"O144": 1.867, "O125": 1.897, "O111": 1.942, "O106": 1.946, "O121": 2.023}, "iao_charge": 1.14, "iao_charge_in_the_clean_stack": 1.12}], "distances_across_the_defect_angstrom": {"Ga47–Ga46": 3.42, "Ga41–Ga47": 4.6, "Ga41–Ga46": 4.63}, "largest_move_of_a_host_atom_angstrom": {"within 5 Å": 1.13, "beyond": 0.2}, "included_correction_for_periodic_images_eV": 0.29}], "passivated_in_HSE06": [{"charge": "+1", "net_spin_moment_mu_B": 0, "atoms": [{"atom": "F271", "bonds_angstrom": {"Ga41": 1.919, "Ga47": 2.197}, "bond_angles_degrees": [125.4], "iao_charge": -0.46}], "new_bonds_angstrom": {"Ga41–F271": 1.92, "Ga47–F271": 2.2}, "largest_move_of_a_host_atom_angstrom": {"within 5 Å": 0.22, "beyond": 0.06}, "included_correction_for_periodic_images_eV": 0.08, "near_atoms_angstrom": {"F271": [0.0, 0.0, 0.0], "Ga41": [1.23, -1.26, -0.77], "Ga47": [-1.75, -0.52, 1.22], "Ga46": [0.6, 1.78, 1.25], "O121": [-1.13, 1.23, 2.17], "O145": [-0.57, -1.57, 2.25], "O144": [1.6, 0.54, 2.24], "O112": [-2.75, 0.73, 0.11], "O99": [0.59, -2.81, -0.12], "O96": [2.8, -0.65, -0.13], "O111": [-0.61, 2.82, 0.13], "O73": [0.64, 1.52, -2.52], "O79": [-1.53, -0.59, -2.53], "O105": [-2.24, -2.02, 0.1], "O106": [2.11, 2.22, 0.11], "O63": [1.23, -1.27, -2.58], "Ga56": [1.12, -1.13, 2.81]}}], "charges_tried_and_not_held_with_the_passivant": {"r²SCAN": {"0": "an electron lay in the stack's own empty states, wholly or in part"}}, "run_times": ["r²SCAN relaxation in our DFT code, 41 runs (269 to 271 atoms): 60 to 1,546 s each on 16 vCPUs (AMD EPYC, AMD EPYC 9755, Intel Xeon, Intel Xeon 6975P-C, Intel Xeon Platinum 8259CL, Intel Xeon Platinum 8488C).", "search of the defect's forms with the learned potential PET-MAD, 6 runs (269 to 271 atoms): 167 to 351 s each on 16 vCPUs (AMD EPYC, Intel Xeon).", "r²SCAN single point with a search for lower states in our DFT code, 4 runs (270 to 271 atoms): 108 to 325 s each on 16 vCPUs (AMD EPYC, AMD EPYC 9755, Intel Xeon 6975P-C).", "r²SCAN rough single points on the proposed forms in our DFT code, 12 runs (269 to 271 atoms): 45 to 325 s each on 16 vCPUs (AMD EPYC, AMD EPYC 9755, Intel Xeon, Intel Xeon 6975P-C).", "r²SCAN relaxation in our DFT code, 10 runs (269 to 270 atoms): 10 to 20 s each on one H100.", "relaxations with a learned potential, and not DFT, 14 runs (269 to 271 atoms): 7 to 21 s each on one shared H100.", "r²SCAN single point with a search for lower states in our DFT code, 4 runs (269 to 270 atoms): 11 to 17 s each on one H100.", "HSE06 relaxation in our DFT code, 4 runs (270 to 271 atoms): 278 to 1,284 s each on 16 vCPUs (AMD EPYC, Intel Xeon, Intel Xeon 6975P-C).", "HSE06 single point with a search for lower states in our DFT code, 4 runs (270 to 271 atoms): 558 to 1,859 s each on 32 vCPUs (AMD EPYC, Intel Xeon).", "HSE06 relaxation in our DFT code, 5 runs (269 to 270 atoms): 14 to 26 s each on one H100.", "HSE06 single point with a search for lower states in our DFT code, 4 runs (269 to 270 atoms): 35 to 69 s each on one H100.", "HISS single point with a search for lower states in our DFT code, 4 runs (269 to 270 atoms): 49 to 83 s each on one H100.", "HISS single point with a search for lower states in our DFT code (270 atoms): 734 s on 32 vCPUs (AMD EPYC).", "TASK single point with a search for lower states in our DFT code, 3 runs (269 atoms): 12 to 13 s each on one H100.", "TASK single point with a search for lower states in our DFT code (270 atoms): 107 s on 16 vCPUs (AMD EPYC)."]}